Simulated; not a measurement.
{"formula": "Zr3AlC", "space_group": "Cmcm", "property": "phonon spectrum", "method": {"name": "harmonic phonons by finite displacements in r²SCAN", "program": "The DFT code for the forces and phonopy 4.13 for the interpolation, with our own scripts for the force constants and sums", "known_error": "In our tests on crystals that r²SCAN makes metals without moments, the entropy at 298 K was typically 2% from the measured one and at worst 13% too low (13 crystals), the highest optical frequency at Γ, without any longitudinal shift, typically 4% and at worst 14% (14), and the zone's boundary wasn't tested."}, "notes": ["The force constants are from frozen waves at 12 distinct wavevectors, on a superlattice that is at least 15 Å across.", "The electrons are smeared by 0.15 eV, which weakens any anomaly that comes from the Fermi surface.", "The sums over the modes are given whether or not the crystal survives to each temperature, and leave out anharmonicity, thermal expansion and the electrons' part.", "The k-points can move a metal's low modes far: in our tests a denser mesh raised one by half in one metal, and made a large imaginary one real in another.", "An instability that the Fermi surface causes between the calculated wavevectors could be missed, as could a weak one to a uniform strain.", "The Debye temperature is that of a Debye spectrum with the same mean frequency, and can lie far from the usual one, which rests on the sound waves.", "The dispersion's lines are in the reciprocal axes of the conventional cell, and run from Γ up to the wave that doubles the primitive cell. A point with * is interpolated, which is least sure for the lowest branches, and can make a real mode imaginary.", "Wavevectors q are in the reciprocal axes of the conventional cell. After ≡ comes the shortest equivalent one."], "values": {"has_imaginary_modes": false, "highest_frequency_cm-1": 549, "optical_frequencies_at_gamma_cm-1": [118, 118, 126, 139, 156, 162, 167, 172, 175, 178, 178, 189, 194, 231, 242, 251, 254, 285, 289, 297, 304, 489, 518, 522, 535, 542, 546], "frequencies_at_zone_boundary_cm-1": {"q = (0, 0, 1/2)": [71, 71, 72, 72, 111, 111, 144, 144, 167, 167, 169, 169, 184, 184, 189, 189, 238, 238, 252, 252, 286, 286, 301, 301, 504, 504, 525, 525, 542, 542], "q = (1, 0, 1/2) ≡ (0, 1, 1/2)": [80, 80, 115, 115, 119, 119, 150, 150, 152, 152, 170, 170, 178, 178, 191, 191, 229, 229, 252, 252, 289, 289, 299, 299, 485, 485, 515, 515, 540, 540], "q = (1, 0, 0) ≡ (0, 1, 0)": [93, 98, 99, 103, 120, 129, 135, 138, 143, 167, 167, 175, 178, 180, 187, 197, 219, 240, 252, 255, 288, 293, 294, 304, 481, 489, 504, 533, 535, 545], "q = (1/2, 1/2, 0)": [93, 95, 118, 126, 144, 150, 154, 163, 165, 167, 175, 181, 181, 184, 206, 206, 220, 237, 245, 255, 275, 275, 283, 283, 469, 492, 493, 529, 536, 548], "q = (1/2, 1/2, 1/2)": [96, 96, 118, 118, 157, 157, 161, 161, 166, 166, 172, 172, 183, 183, 212, 212, 224, 224, 250, 250, 276, 276, 283, 283, 481, 481, 508, 508, 542, 542]}, "dispersion_cm-1": {"(ζ, 0, 0)": {"ζ = 0": [0, 0, 0, 118, 118, 126, 139, 156, 162, 167, 173, 175, 178, 178, 189, 194, 231, 242, 251, 254, 285, 289, 297, 304, 489, 518, 522, 535, 542, 546], "ζ = 1/2*": [97, 107, 113, 129, 142, 148, 151, 159, 165, 166, 166, 179, 182, 195, 199, 211, 220, 237, 246, 255, 273, 276, 281, 284, 469, 492, 493, 529, 535, 548], "ζ = 1": [93, 98, 99, 103, 120, 129, 135, 138, 143, 167, 167, 175, 178, 180, 187, 197, 219, 240, 252, 255, 288, 293, 294, 304, 481, 489, 504, 533, 535, 545]}, "(0, ζ, 0)": {"ζ = 0": [0, 0, 0, 118, 118, 126, 139, 156, 162, 167, 173, 175, 178, 178, 189, 194, 231, 242, 251, 254, 285, 289, 297, 304, 489, 518, 522, 535, 542, 546], "ζ = 1/2*": [57, 62, 75, 110, 123, 130, 133, 149, 150, 165, 171, 177, 179, 180, 187, 194, 230, 236, 251, 256, 287, 291, 294, 304, 490, 505, 508, 533, 538, 546], "ζ = 1": [93, 98, 99, 103, 120, 129, 135, 138, 143, 167, 167, 175, 178, 180, 187, 197, 219, 240, 252, 255, 288, 293, 294, 304, 481, 489, 504, 533, 535, 545]}, "(0, 0, ζ)": {"ζ = 0": [0, 0, 0, 118, 118, 126, 139, 156, 162, 167, 173, 175, 178, 178, 189, 194, 231, 242, 251, 254, 285, 289, 297, 304, 489, 518, 522, 535, 542, 546], "ζ = 1/4*": [37, 37, 61, 101, 104, 128, 142, 155, 161, 165, 171, 172, 179, 184, 190, 191, 234, 241, 251, 253, 285, 288, 298, 303, 493, 514, 522, 531, 542, 545], "ζ = 1/2": [71, 71, 72, 72, 111, 111, 144, 144, 167, 167, 169, 169, 184, 184, 189, 189, 238, 238, 252, 252, 286, 286, 301, 301, 504, 504, 525, 525, 542, 542]}}, "density_of_states": {"bin_width_cm-1": 40, "percent_of_modes": [0, 2, 9, 16, 24, 9, 9, 11, 0, 0, 0, 1, 10, 9]}, "mean_frequency_cm-1": 254, "mean_frequency_by_element_cm-1": {"Zr": 172, "Al": 253, "C": 502}, "debye_temperature_of_the_mean_frequency_K": 487, "widest_gap_cm-1": 163, "branch_groups": [{"branches": 20, "range_cm-1": [0, 261], "kinetic_energy_percent": {"Zr": 86, "Al": 13}}, {"branches": 4, "range_cm-1": [273, 305], "kinetic_energy_percent": {"Al": 85, "Zr": 15}}, {"branches": 6, "range_cm-1": [468, 549], "kinetic_energy_percent": {"C": 96}}], "zero_point_energy_meV_per_atom": 47.3, "vibrational_free_energy_meV_per_atom": {"50 K": 47, "100 K": 45, "200 K": 32, "298 K": 11, "600 K": -96, "1000 K": -296}, "vibrational_entropy_J_per_K_mol_atoms": {"50 K": 1.4, "100 K": 6.7, "200 K": 17.3, "298 K": 25.4, "600 K": 41.4, "1000 K": 53.9}, "isochoric_heat_capacity_J_per_K_mol_atoms": {"50 K": 4.0, "100 K": 11.5, "200 K": 18.7, "298 K": 21.6, "600 K": 24.0, "1000 K": 24.6}, "isochoric_specific_heat_at_298_K_J_per_g_K": 0.345, "mean_on_site_force_constant_N_per_m": {"Zr": 179, "Al": 107, "C": 182}, "rms_displacement_along_one_axis_at_298_K_Å": {"Zr": 0.064, "Al": 0.081, "C": 0.069}, "rms_displacement_along_one_axis_at_0_K_Å": {"Zr": 0.035, "Al": 0.052, "C": 0.055}, "rms_displacement_by_axis_at_298_K_Å": {"Zr": {"a": 0.063, "b": 0.065, "c": 0.064}, "Al": {"a": 0.093, "b": 0.078, "c": 0.072}, "C": {"a": 0.066, "b": 0.073, "c": 0.068}}}, "structure": {"cell": {"a": 3.409, "b": 11.671, "c": 9.15}, "sites": [["Zr", "4c", 0, 0.0439, 0.25], ["Zr", "8f", 0, 0.3722, 0.0419], ["Al", "4c", 0, 0.7491, 0.25], ["C", "4a", 0, 0, 0]], "relaxed_in": "r²SCAN", "starting_structure": "a calculated one from the Alexandria database"}, "ground_state": {"method": "r²SCAN", "program": "dft", "energy_above_hull_meV_per_atom": 2, "magnetic_order": "none"}, "notes_on_the_results": {"notes": ["The zone's boundary is listed only where a wave doubles the cell. The softest mode there has 90% of its kinetic energy on Zr, and moves the atoms mostly along b."]}, "run_times": {"this_property": ["r²SCAN single point, 88 runs: from 9 s (10 atoms, 768 k-points) to 11 min (60 atoms, 128 k-points) on 16 vCPUs, summing to 3.7 h.", "phonopy, phonon spectrum and thermal properties from given force constants (10 atoms): 2 s on 4 vCPUs (AMD EPYC).", "phonopy, phonon density of states from given force constants (10 atoms): 2 s on 4 vCPUs (AMD EPYC).", "phonopy, phonon dispersion from given force constants (10 atoms): 2 s on 4 vCPUs (AMD EPYC).", "Together these used 59 vCPU-hours."]}}